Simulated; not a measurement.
{"formula": "ZrTi2Ni3PdAs4", "space_group": "Pm", "property": "orbital make-up of the electronic states", "method": {"name": "r²SCAN, with Löwdin's projections of the states", "program": "our DFT code", "known_error": "In our tests on 61 crystals, our DFT code and VASP agreed within 0.05 eV on a centre and 1 point on a share nine times in ten, but another choice of orbitals often changes a share by 10 to 60% of itself, and typically moves a centre by 0.1 eV, or by 0.3 for an early metal's d and 0.7 for a metal's p."}, "notes": ["Our DFT code projects the states on free atoms' orbitals, made orthogonal by Löwdin's method, and our own script averages over energy, so counts and shares are approximate.", "A shell's centre is the mean energy of the middle 80% of its filled states, over all its element's atoms, and its marks are the means around their 10% and 90% points. Its count includes its share of the bonds, so a formally empty shell has one too.", "Energies are from the Fermi level, and states are counted down to −12 eV, or −17 for Zr 4d, Ti 3d, As 4s and As 4p. A shell may have gaps between its marks, so its centre is a mean and needn't be a level. Weight in a distant band can pull a mark far out, and the centre too.", "Densities of states are of both spins, and are converged to about 5%, except beside narrow peaks and in dips. Those at the Fermi level are averaged over about 0.1 eV, so beside a steep edge they take in its tail.", "The rest of the states lies in shells that aren't named, such as most elements' outer s, or in no orbital, as between the atoms. Most metals' empty p shells aren't projected on, so their neighbours' counts and shares take in part of that weight."], "values": {"filled_shells": {"Zr 4d": {"electrons_per_atom": 3.2, "centre_eV": -3.04, "lower_mark_eV": null, "upper_mark_eV": -0.7}, "Ti 3d": {"electrons_per_atom": 2.9, "centre_eV": -2.29, "lower_mark_eV": -6.2, "upper_mark_eV": -0.5}, "Ni 3d": {"electrons_per_atom": 8.9, "centre_eV": -2.2, "lower_mark_eV": -4.0, "upper_mark_eV": -0.9}, "Pd 4d": {"electrons_per_atom": 9.2, "centre_eV": -3.91, "lower_mark_eV": -5.7, "upper_mark_eV": -1.8}, "As 4s": {"electrons_per_atom": 1.6, "centre_eV": -12.21, "lower_mark_eV": -13.1, "upper_mark_eV": -8.4}, "As 4p": {"electrons_per_atom": 3.8, "centre_eV": -4.38, "lower_mark_eV": -6.5, "upper_mark_eV": -1.4}}, "states_at_the_fermi_level_per_eV_per_atom": 0.19, "mean_states_per_eV_per_atom_in_ranges_from_the_fermi_level": {"−1.5 to 0 eV": 0.7, "−0.3 to 0 eV": 0.19, "0 to 0.3 eV": 0.55, "0 to 1.5 eV": 0.72}, "shares_at_the_fermi_level_percent": {"Ti 3d": 41, "Ni 3d": 26, "As 4p": 12, "Zr 4d": 12, "Pd 4d": 4, "As 4s": 1, "the rest": 4}, "states_at_the_fermi_level_per_eV_per_atom_of_its_element": {"Zr 4d": 0.25, "Ti 3d": 0.43, "Ni 3d": 0.18, "Pd 4d": 0.08, "As 4s": 0.005, "As 4p": 0.063}}, "structure": {"cell": {"a": 6.327, "b": 3.746, "c": 7.279, "beta": 90.7}, "sites": [["Zr", "1a", 0, 0, 0], ["Ti", "1a", 0.4994, 0, 0.1425], ["Ti", "1b", 0.5583, 0.5, 0.5029], ["Ni", "1a", 0.8852, 0, 0.3757], ["Ni", "1b", 0.1699, 0.5, 0.2682], ["Ni", "1b", 0.6772, 0.5, 0.88], ["Pd", "1a", 0.4058, 0, 0.755], ["As", "1a", 0.2657, 0, 0.437], ["As", "1a", 0.7992, 0, 0.6838], ["As", "1b", 0.2964, 0.5, 0.9594], ["As", "1b", 0.7829, 0.5, 0.2023]], "relaxed_in": "r²SCAN", "starting_structure": "a calculated one from the Open Quantum Materials Database"}, "ground_state": {"method": "r²SCAN", "program": "our DFT code", "energy_above_hull_meV_per_atom": 49, "magnetic_order": "none"}, "notes_on_the_results": {"notes": ["Part of Zr 4d lies far down, among the s bands, which pull its lower mark down to −8.1 eV, so that isn't given as a value.", "Within 1.5 eV of the Fermi level the density of states, per eV and atom and averaged over about 0.1 eV, is highest (1.08) at the lower end of that range. Within 1.5 eV of the Fermi level it is lowest (0.17) at −0.05 eV."]}, "run_times": {"this_property": ["Our DFT code, r²SCAN single point with density of states (11 atoms, 300 k-points, 1,782-point k-mesh for the density of states): 2.2 min on 16 vCPUs (Intel Xeon)."]}}